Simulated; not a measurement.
{"formula": "Ba4GeAs4", "space_group": "P4_2/nmc", "property": "band gap under pressure", "method": {"name": "r²SCAN+rVV10, from cells of slightly less and more volume with the shape and atoms relaxed, at 0 K", "program": "dft", "known_error": "In our tests of r²SCAN on nine mostly stiff crystals without moments, the gap's dE/d ln V was on average 1.0 eV from the measured one and its dE/dP 7 meV per GPa, though a soft crystal's error per GPa can be many times that."}, "caution": "Some of these results are doubtful; see the notes after them.", "values": {"gap_slope_with_pressure_meV_per_GPa": -23.6, "gap_slope_with_log_volume_eV": 0.95, "least_direct_gap_slope_with_log_volume_eV": 0.77, "hydrostatic_bulk_modulus_GPa": 40.1}, "structure": {"origin_choice": 2, "cell": {"a": 9.39, "c": 6.825}, "sites": [["Ba", "8g", 0.25, 0.0174, 0.5637], ["Ge", "2a", 0.75, 0.25, 0.75], ["As", "8g", 0.25, 0.5277, 0.0512]], "relaxed_in": "r²SCAN+rVV10", "starting_structure": "a calculated one from the Alexandria database"}, "ground_state": {"method": "r²SCAN+rVV10", "program": "dft", "energy_above_hull_meV_per_atom": 29, "band_gap_eV": 0.42, "magnetic_order": "none"}, "notes_on_the_results": {"notes": ["With 2% less and more volume (steps of 0.02 in ln V), and the shape and atoms relaxed, the pressure changes by +0.84 and −0.76 GPa, which is a bulk modulus of 40.1 GPa. Each 1% of volume changes a by 0.33% and c by 0.34%.", "The r²SCAN+rVV10 gap changes by −19 meV when squeezed and by +19 meV when stretched, so dE/d ln V is 0.95 eV and dE/dP is −23.6 meV per GPa.", "The least direct gap changes by −15 meV when squeezed and by +16 meV when stretched, so its dE/d ln V is 0.77 eV and its dE/dP is −19.2 meV per GPa.", "A slope of under 1 eV in the volume is within the method's error, so even its sign is unsure.", "The remaining notes are on the crystal's structure and ground state.", "The crystal lies 29 meV per atom above another structure of this formula, a measured one (COD 1536005) in space group P-43n.", "In r²SCAN+rVV10, a gap as narrow as this crystal's is often half the real one, or less."]}, "run_times": {"this_property": ["r²SCAN+rVV10 relaxation in a fixed cell, 5 runs (18 atoms, 72 k-points): from 8 s (1 step) to 45 s (4 steps) on 16 vCPUs, summing to 1.9 min.", "r²SCAN+rVV10 single point with band energies, 3 runs (18 atoms, 54 k-points): from 13 s to 34 s (both of those: bands at 45 k-points) on 16 vCPUs, summing to 62 s.", "Together these used 47 vCPU-minutes."]}}